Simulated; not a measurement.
{"material": "amorphous Hf₀.₆Y₀.₄O₁.₈ on SiGe₃", "family": "amorphous insulators on silicon, germanium and other cubic channels", "design": {"channel": "SiGe3", "host": "Hf", "guest": "Y", "share": 0.4, "nitrogen": 0}, "what": "one periodic stack of amorphous Hf₀.₆Y₀.₄O₁.₈ and SiGe₃(001), with two interfaces", "formula": "Hf24Y16Ge64O88Si24", "method": "A stack is periodic, with two abrupt interfaces on SiGe₃(001), and has no native oxide, interlayer, hydrogen or fixed charge. The insulator has just enough extra anions to take the electrons of the faces' cut bonds. The channel is an unstrained, ordered cell of eight atoms, and not a random alloy. The insulator was melted and quenched between the faces by the learned potential PET-MAD, with every mass set to 25 u, under restraints that keep the channel whole, its back bonds free of anions, the anions apart and the film unpolarised. Then r²SCAN relaxed it for up to about eight steps at one k-point, with the channel's inner planes held, and lined up the two sides by the potentials at their atoms. The insulator's edges are medians over 6 cells of the glass alone, which PET-MAD quenched and r²SCAN relaxed. They are from PBE0 with 1/ε∞ of exact exchange, in one snapshot of PET-MAD's zero-point and 300 K vibrations. The channel's edges are HSE06's at r²SCAN's lattice, with the valence edge raised as spin–orbit coupling raises r²SCAN's. The code is our DFT code, but for the channel's lattice and spin–orbit shift and the glass's ε∞, which are VASP's.", "check_against_measurements": {"summary": "This method failed its check, against internal photoemission from one group on 12 channels and photoemission from seven groups on silicon. Between channels, a change in the insulator's conduction edge over the channel's valence edge was 0.68 eV off (root mean square), where 0.5 was allowed and predicting no change gives 0.70. A change of insulator was 0.69 eV off for electrons, against 0.64, and 0.87 for holes, against 0.92. Without silica, both were about twice as far off as predicting no change. Against internal photoemission, the conduction edges of insulators other than silica lay 0.5 eV too low on silicon, on average, and 0.5 eV too high on germanium. Barriers for holes were 0.7 eV too high on average, and Al₂O₃'s and HfO₂'s on silicon 0.9 to 2.3 eV too high. Nine of the alloy channels weren't compared, SiGe among them. The channel's gap, which the barrier for electrons subtracts, is unchecked, as are the density, the permittivity and the bonds.", "properties": {}}, "caveats": ["The potential feels no long-range field, and it sets where the ions near the interface end up, and so the interface's dipole. Melting eight pairs again in r²SCAN moved their mean barriers by up to 0.7 eV, and the standard errors leave that out.", "A stack has a gap if r²SCAN gives it over 0.3 eV at its one k-point. The others are averaged in, and the mean is unsound if they are the majority.", "By our own rule, a cell is partly crystallised if its cations' strongest Bragg peak is over half a perfect crystal's. Glassy ones have 0.15 to 0.4 of it, and some lie between.", "The hybrid's gaps of these glasses can miss those of real films by about 2 eV either way. Silica's is 9.9 eV against a measured 8.9 (Afanas'ev and Stesmans, 2000)."], "this_stack": {"electron_barrier_ev": 2.428, "hole_barrier_ev": 2.981, "r2scan_gap_at_one_k_point_ev": 1.104}, "mean_of_all_stacks": {"electron_barrier_ev": 2.504, "hole_barrier_ev": 2.902, "percent_with_a_gap": 90.0}, "partly_crystallised": false, "strongest_bragg_peak_of_the_cations": 0.318, "mean_atom_of_the_channel_faces": {"bonds_to_insulator_anions": 2.062, "bonds_to_insulator_cations": 0.0, "bonds_along_the_face": 0.0, "share_with_under_four_bonds": 0.0}, "largest_force_left_ev_angstrom": 0.086, "quench_ps": 13.8, "structure_from_learned_potential": {"lattice_angstrom": [[11.229, 0.0, 0.0], [0.0, 11.229, 0.0], [0.0, 0.0, 30.306]], "sites_fractional": [["Ge", 0.9847, 0.9749, 0.4584], ["Ge", 0.2686, 0.2817, 0.4631], ["Ge", 0.9853, 0.4685, 0.4634], ["Ge", 0.2696, 0.7761, 0.4739], ["Ge", 0.5022, 0.9877, 0.4574], ["Ge", 0.7638, 0.262, 0.4606], ["Ge", 0.4947, 0.4753, 0.4573], ["Ge", 0.7692, 0.7674, 0.4712], ["Ge", 0.37, 0.1254, 0.4181], ["Ge", 0.366, 0.623, 0.4218], ["Ge", 0.8715, 0.1179, 0.4154], ["Ge", 0.8712, 0.6195, 0.422], ["Si", 0.1281, 0.3789, 0.414], ["Si", 0.1312, 0.8679, 0.4176], ["Si", 0.6309, 0.37, 0.4118], ["Si", 0.637, 0.8681, 0.4161], ["Si", 0.2473, 0.9973, 0.3721], ["Si", 0.2494, 0.5034, 0.371], ["Si", 0.7483, 0.9969, 0.3701], ["Si", 0.7505, 0.5019, 0.3712], ["Ge", 0.0018, 0.2474, 0.3714], ["Ge", 0.0007, 0.7447, 0.3734], ["Ge", 0.4989, 0.247, 0.3704], ["Ge", 0.4992, 0.7466, 0.3735], ["Ge", 0.1264, 0.1236, 0.3242], ["Ge", 0.3736, 0.3764, 0.3242], ["Ge", 0.1264, 0.6236, 0.3242], ["Ge", 0.3736, 0.8764, 0.3242], ["Ge", 0.6264, 0.1236, 0.3242], ["Ge", 0.8736, 0.3764, 0.3242], ["Ge", 0.6264, 0.6236, 0.3242], ["Ge", 0.8736, 0.8764, 0.3242], ["Ge", 0.0014, 0.9986, 0.2769], ["Ge", 0.2486, 0.2514, 0.2769], ["Ge", 0.0014, 0.4986, 0.2769], ["Ge", 0.2486, 0.7514, 0.2769], ["Ge", 0.5014, 0.9986, 0.2769], ["Ge", 0.7486, 0.2514, 0.2769], ["Ge", 0.5014, 0.4986, 0.2769], ["Ge", 0.7486, 0.7514, 0.2769], ["Ge", 0.3736, 0.1236, 0.2306], ["Ge", 0.3736, 0.6236, 0.2306], ["Ge", 0.8736, 0.1236, 0.2306], ["Ge", 0.8736, 0.6236, 0.2306], ["Si", 0.1264, 0.3764, 0.2305], ["Si", 0.1264, 0.8764, 0.2305], ["Si", 0.6264, 0.3764, 0.2305], ["Si", 0.6264, 0.8764, 0.2305], ["Si", 0.2486, 0.9986, 0.1853], ["Si", 0.2486, 0.4986, 0.1853], ["Si", 0.7486, 0.9986, 0.1853], ["Si", 0.7486, 0.4986, 0.1853], ["Ge", 0.0014, 0.2514, 0.1853], ["Ge", 0.0014, 0.7514, 0.1853], ["Ge", 0.5014, 0.2514, 0.1853], ["Ge", 0.5014, 0.7514, 0.1853], ["Ge", 0.1264, 0.1236, 0.1389], ["Ge", 0.3736, 0.3764, 0.1389], ["Ge", 0.1264, 0.6236, 0.1389], ["Ge", 0.3736, 0.8764, 0.1389], ["Ge", 0.6264, 0.1236, 0.1389], ["Ge", 0.8736, 0.3764, 0.1389], ["Ge", 0.6264, 0.6236, 0.1389], ["Ge", 0.8736, 0.8764, 0.1389], ["Ge", 0.0013, 0.0009, 0.0921], ["Ge", 0.2538, 0.2452, 0.0929], ["Ge", 0.0012, 0.4973, 0.089], ["Ge", 0.2451, 0.7548, 0.0904], ["Ge", 0.5025, 0.9963, 0.0882], ["Ge", 0.7506, 0.2534, 0.0886], ["Ge", 0.5019, 0.499, 0.0925], ["Ge", 0.7437, 0.7547, 0.0887], ["Ge", 0.3642, 0.1135, 0.043], ["Ge", 0.3711, 0.6199, 0.0475], ["Ge", 0.8855, 0.1296, 0.0423], ["Ge", 0.8683, 0.6247, 0.0418], ["Si", 0.1376, 0.3695, 0.0464], ["Si", 0.1361, 0.896, 0.0452], ["Si", 0.6249, 0.3824, 0.044], ["Si", 0.6224, 0.8764, 0.0369], ["Si", 0.2588, 0.0207, 0.9802], ["Si", 0.2703, 0.4794, 0.0018], ["Si", 0.7762, 0.9912, 0.9989], ["Si", 0.7179, 0.5226, 0.9959], ["Ge", 0.0499, 0.2255, 0.9952], ["Ge", 0.9896, 0.7825, 0.0034], ["Ge", 0.4761, 0.2717, 0.0018], ["Ge", 0.4978, 0.7169, 0.9923], ["O", 0.7426, 0.0181, 0.783], ["O", 0.7685, 0.3836, 0.6557], ["O", 0.5346, 0.2349, 0.9488], ["O", 0.8353, 0.0201, 0.7068], ["O", 0.528, 0.2105, 0.6961], ["O", 0.9417, 0.4897, 0.8858], ["Hf", 0.3998, 0.1548, 0.7391], ["O", 0.8029, 0.8568, 0.6406], ["O", 0.6318, 0.4123, 0.8814], ["Hf", 0.8423, 0.6805, 0.6653], ["Hf", 0.7976, 0.8937, 0.9096], ["O", 0.2968, 0.1295, 0.6837], ["Hf", 0.822, 0.8731, 0.7489], ["O", 0.7781, 0.1899, 0.596], ["O", 0.5553, 0.151, 0.7787], ["O", 0.5219, 0.1955, 0.5965], ["Y", 0.1723, 0.8381, 0.6435], ["O", 0.7788, 0.444, 0.5597], ["O", 0.0032, 0.2692, 0.5624], ["O", 0.6203, 0.6155, 0.9752], ["Hf", 0.6759, 0.1114, 0.7244], ["O", 0.3061, 0.0265, 0.7774], ["O", 0.3731, 0.3894, 0.9833], ["Hf", 0.5865, 0.0036, 0.8268], ["O", 0.6912, 0.203, 0.5066], ["O", 0.7483, 0.732, 0.7197], ["O", 0.2645, 0.6228, 0.8778], ["O", 0.7475, 0.0512, 0.9508], ["O", 0.5308, 0.4482, 0.5865], ["Y", 0.5831, 0.3441, 0.6469], ["O", 0.0198, 0.4607, 0.6138], ["O", 0.4871, 0.9807, 0.7161], ["O", 0.7258, 0.7346, 0.5269], ["O", 0.5405, 0.8553, 0.7923], ["O", 0.8028, 0.2457, 0.8487], ["Hf", 0.6525, 0.1036, 0.5591], ["O", 0.7639, 0.2594, 0.7409], ["O", 0.7872, 0.4685, 0.9522], ["O", 0.0924, 0.1345, 0.7321], ["O", 0.5846, 0.4709, 0.7656], ["O", 0.3965, 0.8776, 0.4773], ["Y", 0.4418, 0.5227, 0.8815], ["O", 0.582, 0.5438, 0.4971], ["Hf", 0.1401, 0.9746, 0.7501], ["Hf", 0.1205, 0.4096, 0.5631], ["O", 0.4503, 0.4749, 0.6751], ["O", 0.0927, 0.3515, 0.6949], ["O", 0.6695, 0.0721, 0.6574], ["Hf", 0.3996, 0.8426, 0.75], ["O", 0.8809, 0.3565, 0.4783], ["Y", 0.6369, 0.6643, 0.7887], ["O", 0.0602, 0.0357, 0.5019], ["Hf", 0.3966, 0.9161, 0.5515], ["O", 0.867, 0.8803, 0.9796], ["Hf", 0.9669, 0.4902, 0.8203], ["Hf", 0.419, 0.4964, 0.7408], ["O", 0.4103, 0.6997, 0.943], ["Hf", 0.7444, 0.561, 0.8838], ["Y", 0.6572, 0.3255, 0.8077], ["Y", 0.1074, 0.5513, 0.6773], ["O", 0.5457, 0.0079, 0.513], ["O", 0.2104, 0.2734, 0.5178], ["Hf", 0.2288, 0.7303, 0.9303], ["O", 0.3632, 0.0672, 0.9482], ["Hf", 0.2538, 0.968, 0.8455], ["O", 0.0446, 0.6448, 0.8097], ["Y", 0.9895, 0.8173, 0.8334], ["O", 0.8826, 0.8722, 0.4825], ["Hf", 0.1286, 0.188, 0.6628], ["Y", 0.7062, 0.246, 0.9121], ["Y", 0.3983, 0.5878, 0.6143], ["Y", 0.1488, 0.3255, 0.7663], ["Hf", 0.2332, 0.6145, 0.8102], ["O", 0.2423, 0.6583, 0.645], ["O", 0.1384, 0.1039, 0.9738], ["O", 0.2642, 0.788, 0.5324], ["O", 0.0918, 0.9884, 0.8149], ["O", 0.229, 0.538, 0.7455], ["O", 0.1982, 0.5422, 0.961], ["O", 0.556, 0.9459, 0.5903], ["O", 0.348, 0.3181, 0.7556], ["O", 0.3567, 0.3342, 0.8864], ["O", 0.0505, 0.7145, 0.9542], ["O", 0.0371, 0.3159, 0.9459], ["Hf", 0.6493, 0.5611, 0.5571], ["O", 0.0616, 0.2401, 0.8262], ["O", 0.9582, 0.3892, 0.7666], ["O", 0.1718, 0.8443, 0.8828], ["O", 0.8303, 0.7212, 0.8994], ["O", 0.0627, 0.5044, 0.5118], ["O", 0.9122, 0.532, 0.6955], ["O", 0.2453, 0.878, 0.9717], ["O", 0.9071, 0.9723, 0.8705], ["O", 0.3359, 0.9055, 0.6141], ["O", 0.9361, 0.2149, 0.6587], ["O", 0.807, 0.7871, 0.8056], ["Y", 0.92, 0.1205, 0.8196], ["O", 0.2409, 0.128, 0.8748], ["Hf", 0.4177, 0.1665, 0.8972], ["O", 0.6554, 0.9247, 0.8777], ["Y", 0.9929, 0.5147, 0.9517], ["O", 0.2412, 0.8728, 0.7098], ["O", 0.7852, 0.5252, 0.8203], ["O", 0.5996, 0.6383, 0.8607], ["O", 0.9953, 0.8654, 0.7557], ["O", 0.4017, 0.3621, 0.4851], ["Hf", 0.8943, 0.3526, 0.704], ["Hf", 0.6921, 0.8202, 0.5876], ["Hf", 0.8711, 0.3428, 0.5984], ["O", 0.7446, 0.6485, 0.6113], ["O", 0.069, 0.0333, 0.6288], ["O", 0.4258, 0.004, 0.8576], ["O", 0.2709, 0.7987, 0.7984], ["O", 0.4579, 0.6796, 0.7387], ["O", 0.0113, 0.7266, 0.6608], ["O", 0.2874, 0.4643, 0.5755], ["Hf", 0.8385, 0.0452, 0.638], ["O", 0.1505, 0.4479, 0.8274], ["O", 0.395, 0.5388, 0.8117], ["Y", 0.1292, 0.1128, 0.5582], ["O", 0.2098, 0.2523, 0.6078], ["Y", 0.4634, 0.0432, 0.6461], ["Y", 0.3803, 0.2948, 0.5608], ["Y", 0.1593, 0.3038, 0.8818], ["O", 0.3255, 0.0739, 0.5491], ["O", 0.5351, 0.7054, 0.5814], ["O", 0.7791, 0.9782, 0.5721], ["O", 0.5796, 0.1726, 0.8647]]}, "structure_after_r2scan": {"lattice_angstrom": [[11.229, 0.0, 0.0], [0.0, 11.229, 0.0], [0.0, 0.0, 30.306]], "sites_fractional": [["Ge", 0.9831, 0.9772, 0.459], ["Ge", 0.2659, 0.2867, 0.4627], ["Ge", 0.9831, 0.4717, 0.4628], ["Ge", 0.269, 0.7832, 0.4718], ["Ge", 0.5006, 0.9933, 0.4561], ["Ge", 0.7619, 0.2659, 0.4607], ["Ge", 0.4926, 0.4788, 0.4572], ["Ge", 0.7664, 0.773, 0.4704], ["Ge", 0.3673, 0.1293, 0.4186], ["Ge", 0.3644, 0.6253, 0.4221], ["Ge", 0.8697, 0.1202, 0.4165], ["Ge", 0.8674, 0.622, 0.4227], ["Si", 0.1261, 0.3827, 0.4139], ["Si", 0.1287, 0.8729, 0.4175], ["Si", 0.629, 0.3735, 0.4125], ["Si", 0.6357, 0.8739, 0.4159], ["Si", 0.2477, 0.9986, 0.3716], ["Si", 0.2497, 0.5046, 0.3705], ["Si", 0.75, 0.999, 0.3695], ["Si", 0.7503, 0.5022, 0.3709], ["Ge", 0.0015, 0.2477, 0.3713], ["Ge", 0.0002, 0.7455, 0.3733], ["Ge", 0.4992, 0.2487, 0.3703], ["Ge", 0.4994, 0.7482, 0.3733], ["Ge", 0.1264, 0.1236, 0.3242], ["Ge", 0.3736, 0.3764, 0.3242], ["Ge", 0.1264, 0.6236, 0.3242], ["Ge", 0.3736, 0.8764, 0.3242], ["Ge", 0.6264, 0.1236, 0.3242], ["Ge", 0.8736, 0.3764, 0.3242], ["Ge", 0.6264, 0.6236, 0.3242], ["Ge", 0.8736, 0.8764, 0.3242], ["Ge", 0.0014, 0.9986, 0.2769], ["Ge", 0.2486, 0.2514, 0.2769], ["Ge", 0.0014, 0.4986, 0.2769], ["Ge", 0.2486, 0.7514, 0.2769], ["Ge", 0.5014, 0.9986, 0.2769], ["Ge", 0.7486, 0.2514, 0.2769], ["Ge", 0.5014, 0.4986, 0.2769], ["Ge", 0.7486, 0.7514, 0.2769], ["Ge", 0.3736, 0.1236, 0.2306], ["Ge", 0.3736, 0.6236, 0.2306], ["Ge", 0.8736, 0.1236, 0.2306], ["Ge", 0.8736, 0.6236, 0.2306], ["Si", 0.1264, 0.3764, 0.2305], ["Si", 0.1264, 0.8764, 0.2305], ["Si", 0.6264, 0.3764, 0.2305], ["Si", 0.6264, 0.8764, 0.2305], ["Si", 0.2486, 0.9986, 0.1853], ["Si", 0.2486, 0.4986, 0.1853], ["Si", 0.7486, 0.9986, 0.1853], ["Si", 0.7486, 0.4986, 0.1853], ["Ge", 0.0014, 0.2514, 0.1853], ["Ge", 0.0014, 0.7514, 0.1853], ["Ge", 0.5014, 0.2514, 0.1853], ["Ge", 0.5014, 0.7514, 0.1853], ["Ge", 0.1264, 0.1236, 0.1389], ["Ge", 0.3736, 0.3764, 0.1389], ["Ge", 0.1264, 0.6236, 0.1389], ["Ge", 0.3736, 0.8764, 0.1389], ["Ge", 0.6264, 0.1236, 0.1389], ["Ge", 0.8736, 0.3764, 0.1389], ["Ge", 0.6264, 0.6236, 0.1389], ["Ge", 0.8736, 0.8764, 0.1389], ["Ge", 0.0009, 0.0005, 0.0925], ["Ge", 0.2543, 0.245, 0.0931], ["Ge", 0.9994, 0.4987, 0.0897], ["Ge", 0.2418, 0.7572, 0.0908], ["Ge", 0.502, 0.9976, 0.0886], ["Ge", 0.7505, 0.2538, 0.0893], ["Ge", 0.5004, 0.5008, 0.0924], ["Ge", 0.7434, 0.7549, 0.0889], ["Ge", 0.3678, 0.1171, 0.0425], ["Ge", 0.3675, 0.6224, 0.0475], ["Ge", 0.8856, 0.1314, 0.0427], ["Ge", 0.8699, 0.6271, 0.0417], ["Si", 0.1369, 0.3725, 0.0477], ["Si", 0.1384, 0.9024, 0.045], ["Si", 0.6263, 0.3842, 0.0444], ["Si", 0.6237, 0.8787, 0.037], ["Si", 0.2587, 0.0256, 0.9815], ["Si", 0.2691, 0.4795, 0.002], ["Si", 0.7785, 0.9929, 0.9993], ["Si", 0.7194, 0.5243, 0.997], ["Ge", 0.0503, 0.2305, 0.9961], ["Ge", 0.9919, 0.7866, 0.0045], ["Ge", 0.4793, 0.2752, 0.0017], ["Ge", 0.4979, 0.7164, 0.9929], ["O", 0.7396, 0.0215, 0.7826], ["O", 0.7666, 0.3901, 0.6561], ["O", 0.5372, 0.241, 0.9483], ["O", 0.8312, 0.0239, 0.7063], ["O", 0.5224, 0.2124, 0.6957], ["O", 0.9382, 0.4962, 0.8855], ["Hf", 0.3975, 0.1577, 0.7397], ["O", 0.7989, 0.8604, 0.6408], ["O", 0.6327, 0.4165, 0.8807], ["Hf", 0.8407, 0.6843, 0.6648], ["Hf", 0.7968, 0.9004, 0.9095], ["O", 0.2876, 0.1305, 0.6859], ["Hf", 0.8197, 0.8765, 0.7487], ["O", 0.7733, 0.1954, 0.5966], ["O", 0.5519, 0.1533, 0.7789], ["O", 0.5167, 0.1978, 0.5965], ["Y", 0.1703, 0.8414, 0.6433], ["O", 0.7763, 0.4461, 0.5595], ["O", 0.0008, 0.2728, 0.5631], ["O", 0.6194, 0.615, 0.9765], ["Hf", 0.6723, 0.1138, 0.7241], ["O", 0.3036, 0.0293, 0.7777], ["O", 0.3717, 0.3892, 0.9839], ["Hf", 0.5863, 0.0054, 0.8273], ["O", 0.6893, 0.2093, 0.5074], ["O", 0.7473, 0.7348, 0.7196], ["O", 0.2642, 0.6265, 0.8778], ["O", 0.7482, 0.0534, 0.9513], ["O", 0.529, 0.4497, 0.5869], ["Y", 0.5824, 0.3438, 0.6465], ["O", 0.0171, 0.4657, 0.6137], ["O", 0.4842, 0.9837, 0.7156], ["O", 0.7197, 0.7394, 0.5261], ["O", 0.5375, 0.8585, 0.7922], ["O", 0.8046, 0.2518, 0.8478], ["Hf", 0.6496, 0.1078, 0.5592], ["O", 0.7592, 0.2628, 0.7408], ["O", 0.7866, 0.4722, 0.9526], ["O", 0.0833, 0.1404, 0.7332], ["O", 0.5824, 0.4741, 0.7666], ["O", 0.3991, 0.88, 0.4761], ["Y", 0.4405, 0.5274, 0.8815], ["O", 0.5757, 0.5464, 0.4984], ["Hf", 0.139, 0.9818, 0.7494], ["Hf", 0.1172, 0.4137, 0.5626], ["O", 0.4499, 0.4747, 0.6758], ["O", 0.0895, 0.3561, 0.6952], ["O", 0.6656, 0.0773, 0.6569], ["Hf", 0.3974, 0.8447, 0.7499], ["O", 0.8835, 0.3557, 0.4778], ["Y", 0.6356, 0.6684, 0.7885], ["O", 0.0562, 0.036, 0.5035], ["Hf", 0.3918, 0.9265, 0.5492], ["O", 0.8698, 0.8839, 0.9798], ["Hf", 0.9637, 0.4977, 0.8202], ["Hf", 0.4172, 0.4987, 0.7415], ["O", 0.4107, 0.6967, 0.9436], ["Hf", 0.7427, 0.5672, 0.8838], ["Y", 0.6541, 0.3269, 0.808], ["Y", 0.1049, 0.5551, 0.6768], ["O", 0.5428, 0.0158, 0.5119], ["O", 0.2052, 0.28, 0.5173], ["Hf", 0.2284, 0.735, 0.9303], ["O", 0.3622, 0.0819, 0.95], ["Hf", 0.2523, 0.972, 0.8459], ["O", 0.043, 0.6511, 0.8095], ["Y", 0.9891, 0.8249, 0.8328], ["O", 0.8831, 0.8721, 0.483], ["Hf", 0.1229, 0.1927, 0.6633], ["Y", 0.7084, 0.2518, 0.9117], ["Y", 0.3975, 0.5876, 0.6159], ["Y", 0.1479, 0.3324, 0.7667], ["Hf", 0.2311, 0.6185, 0.8107], ["O", 0.2417, 0.6634, 0.6454], ["O", 0.1384, 0.1104, 0.9742], ["O", 0.2619, 0.7963, 0.5303], ["O", 0.0924, 0.993, 0.8145], ["O", 0.2269, 0.539, 0.746], ["O", 0.1971, 0.5407, 0.961], ["O", 0.5505, 0.9486, 0.5891], ["O", 0.3466, 0.3207, 0.7564], ["O", 0.3568, 0.3371, 0.8856], ["O", 0.0533, 0.7178, 0.9555], ["O", 0.0339, 0.3199, 0.9466], ["Hf", 0.647, 0.5633, 0.5576], ["O", 0.0671, 0.2401, 0.8263], ["O", 0.9543, 0.3899, 0.7681], ["O", 0.1684, 0.845, 0.8813], ["O", 0.8273, 0.7268, 0.9008], ["O", 0.0585, 0.5088, 0.5118], ["O", 0.911, 0.537, 0.6966], ["O", 0.2545, 0.8858, 0.966], ["O", 0.9027, 0.9797, 0.869], ["O", 0.3262, 0.9197, 0.6117], ["O", 0.9316, 0.2214, 0.6591], ["O", 0.8043, 0.7928, 0.8056], ["Y", 0.921, 0.1284, 0.8169], ["O", 0.2409, 0.1299, 0.8761], ["Hf", 0.4182, 0.1697, 0.8973], ["O", 0.6526, 0.9262, 0.8785], ["Y", 0.9914, 0.5195, 0.9513], ["O", 0.2385, 0.8766, 0.7096], ["O", 0.7839, 0.5362, 0.82], ["O", 0.5973, 0.643, 0.8611], ["O", 0.9928, 0.8737, 0.7557], ["O", 0.3998, 0.3642, 0.4846], ["Hf", 0.8911, 0.3576, 0.7048], ["Hf", 0.6894, 0.823, 0.5876], ["Hf", 0.8686, 0.3474, 0.5989], ["O", 0.7483, 0.6518, 0.6099], ["O", 0.0589, 0.0386, 0.6296], ["O", 0.4253, 0.0085, 0.8576], ["O", 0.2721, 0.8003, 0.7983], ["O", 0.4557, 0.6821, 0.7381], ["O", 0.0093, 0.7307, 0.6604], ["O", 0.284, 0.4665, 0.5765], ["Hf", 0.8364, 0.0493, 0.6377], ["O", 0.146, 0.4525, 0.8281], ["O", 0.3925, 0.5419, 0.8118], ["Y", 0.1258, 0.1169, 0.5586], ["O", 0.2067, 0.2539, 0.6083], ["Y", 0.4586, 0.0469, 0.6458], ["Y", 0.3773, 0.2986, 0.5602], ["Y", 0.1596, 0.3061, 0.8823], ["O", 0.322, 0.0839, 0.5455], ["O", 0.5365, 0.7045, 0.5848], ["O", 0.7746, 0.9824, 0.5725], ["O", 0.5827, 0.1753, 0.8647]]}, "definitions": "The barrier for holes is the channel's valence edge less the insulator's, and that for electrons is the insulator's conduction edge less the channel's. By our own rule, the glass's valence edge passes over one filled level for every 20 anions, which in oxides usually puts it 0.2 to 0.7 eV under the highest, and with nitrogen can put it further. Its conduction edge passes over up to as many empty levels that are spread over fewer than ten atoms.", "run_times": ["r²SCAN and HSE06 on the channel's crystal in our DFT code (8 atoms): 227 s on 16 vCPUs (AMD EPYC).", "melt, quench and vibrations of the glass with PET-MAD, 6 runs (98 atoms): 840 to 2,574 s each on 4 vCPUs (AMD EPYC, Intel Xeon).", "r²SCAN relaxation of the glass in our DFT code, 6 runs (98 atoms): 110 to 1,325 s each on 16 vCPUs (AMD EPYC, Intel Xeon).", "levels of the glass in our DFT code, once with HSE06 and twice with dielectric-dependent PBE0, 6 runs (98 atoms): 412 to 1,794 s each on 16 vCPUs (AMD EPYC, Intel Xeon).", "melt and quench of the insulator on the channel with PET-MAD, 10 runs (216 atoms): 558 to 993 s each on 16 vCPUs (AMD EPYC, Intel Xeon).", "r²SCAN relaxation of the stack in our DFT code, 10 runs (216 atoms): 238 to 813 s each on 16 vCPUs (AMD EPYC, Intel Xeon)."]}